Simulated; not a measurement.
{"defect": "interstitial H", "place": "0.2 Å into the amorphous Al₂O₃ from interface 1, the upper (110) face of In₀.₅Ga₀.₅As under Al₂O₃", "stack": "Al₂O₃ on In₀.₅Ga₀.₅As(110)", "series": ["interstitial H in a stack of Al₂O₃ on In₀.₅Ga₀.₅As(110), by its depth at interface 1, the upper (110) face of In₀.₅Ga₀.₅As under Al₂O₃"], "model": "The clean cell has 262 atoms and is 11.8 × 12.5 Å in the plane. It repeats 18 Å of In₀.₅Ga₀.₅As and 12 Å of amorphous Al₂O₃, with no vacuum. The cell is a periodic stack of 18 Å of In₀.₅Ga₀.₅As(110), at its own r²SCAN lattice in the plane, and 12 Å of amorphous Al₂O₃, of about 3.2 g/cm³. The alloy is ordered, with In and Ga in alternate (110) planes, and Ga in the outer ones. The channel's two faces have 8 Ga–O, 4 As–Al, 2 Ga–H and 2 As–H bonds. The film has just enough oxygen to close every shell. The learned potentials NEP89 and PET-MAD melted the film and cooled it over about 110 ps, with restraints that kept the faces' chosen bonds, the layers and a small dipole, and kept it from crystallising. It was chosen from several such quenches for a clean gap and a weak field in the channel, in r²SCAN. r²SCAN made and undid 12 defects in it, to let it settle, and relaxed its atoms and its period. A real interface has many local structures, and this is only one model. Its faces' As was allowed to bond to the film's metal but not to O, which sets a large dipole. Six As and two Ga atoms there are threefold. In HSE06 the film's bands, and probably its defects' levels with them, lie 1.5 eV lower against the channel than on a cation-terminated (001) face, and the barrier for electrons is 1.2 eV in place of 2.8. Measured barriers are nearer the latter.", "method": "Plane-wave PAW DFT in our DFT code, with waves that fade out about a cutoff of 510 eV and end at 561, the one k-point (¼, ¼, ¼) and 0.01 eV of Gaussian smearing. The meta-GGA r²SCAN and the screened hybrid HSE06 each relaxed all the atoms, at a fixed lattice. The learned potential PET-MAD, which knows no charge, relaxed 78 starts near this site and proposed 28 forms. Rough neutral single points, and then the relaxed states' orbitals, suggested which charges could be stable with the Fermi level between about -1.6 and 1.3 eV on HSE06's scale below. No charge past ±4 was tried, nor past ±2 in a cell that differs from the clean one only by an O atom or an added H. r²SCAN relaxed the likeliest forms, and some that were built by rule, with the charge +1, 0 or −1. In each charge that it held, it also relaxed any new form among the lowest two that another learned potential found from those forms and 32 or more distortions. That search had two rounds, whose starts and forms are counted together, repeats included. The second had more and other distortions, and handed up to twice as many forms to r²SCAN. HSE06 relaxed the lowest of them and further starts, with the charge +1, 0 or −1. Each charge's lowest state was then solved again, in every functional, with a free spin and a search for lower electronic states. A charge counts only if it stays at the defect. Its periodic images are removed by this study's own solution of Komsa and Pasquarello's model, with a Gaussian charge and a fitted dipole between layers of calculated permittivity, lined up at the far atoms. As a check, HSE06 relaxed each state again in a cell of twice the area, without that search. A layer's band edges are calculated apart, in the same functional on a k-mesh, and lined up by the potential at its inner atoms. They are the bulk material's, and lack a thin layer's confinement, though a monolayer's are those of the lone sheet. A crystal's have r²SCAN's shift from spin–orbit coupling, which nothing else has, and a glass's lie in the tails of its bands. No energy has vibrations or temperature.", "known_errors": "Against 10 measured levels of dangling bonds at Si and SiC under SiO₂, HSE06 was 0.58 eV off on average (28% of the gap). That failed our check, as it did no better between like cases than predicting no change. On Si its +1/0 levels were on average 0.31 eV too low (28%), and its 0/−1 levels 0.13 eV too high (12%). On SiC those of a C adatom over a second-layer C, which may not be the measured centre, were 2.01 eV too high (62%). Against 46 measured levels of main-group defects in bulk crystals, placed in the middle of such stacks' channels, HSE06 gave a value for 43, and was 0.13 eV off on average (7% of the gap). That missed our marks, but beat predicting no change between like cases. Against 24 measured levels of transition metals placed likewise, HSE06 was 0.18 eV off on average (13% of the gap). That passed our check. Against 9 measured levels in insulators, which are less surely assigned, HSE06 gave a value for 7, and was 0.54 eV off on average (8% of the insulator's calculated gap), mostly too low. That missed our marks, but beat predicting no change between like cases. Against 36 measured valence offsets at insulators, HSE06 was 0.73 eV off on average (36% of their size), mostly too low. That missed our marks, but beat predicting no change between like cases. HSE06's isotropic hyperfine couplings were a median of 22% from 9 measured ones. That missed our marks, but beat predicting no change between like cases. A 4×4 k-mesh moved r²SCAN's formation energies of seven defects by up to 0.03 eV (about 1%) in a stack on Si that is 12 Å wide, and a Si vacancy's by 0.18 eV (about 5%) in one of 11 Å. The search for forms had one round unless the method says two, and it can miss a lower one, above all in a glass. After one round, a harder search put some charge over 0.1 eV lower in r²SCAN in 18 of 70 random defects, by 0.55 eV on average (19% of those formation energies) and up to 1.3. After two, a third round did so in 8 of 50 others, by 0.47 eV on average (23% of those formation energies) and up to 1.0. A state with fewer than two unpaired electrons had our DFT code's light search for lower electronic states, and its standard one lowered none of 180 such states. In 139 defects, VASP's r²SCAN levels on the same structures differed by 0.02 eV on average (0.8% of the first layer's HSE06 gap).", "notes": ["In HSE06 these atoms have left their sites in the clean stack, by up to 1.7 Å: in charge −1, O115. The energies and levels of such a charge include that rearrangement.", "In charge −1 the atoms ended in different forms in HSE06 and r²SCAN, so part of their difference is one of structure.", "The defect may have further levels in its own layer's wider gap, since a charge whose orbital lies in the bands of In₀.₅Ga₀.₅As can't be kept on it here.", "A level within about 1 eV of an edge of amorphous Al₂O₃ may be that of a carrier which the glass traps by itself, beside the defect.", "At a level outside the gap of In₀.₅Ga₀.₅As, one of the two charges would in time give its carrier to those bands. It stays at the defect here, since this thin cell's gap is wider or its own atoms hold it."], "conventions": "Edges, levels and orbitals count from each functional's own valence edge of In₀.₅Ga₀.₅As, where that layer comes nearest to the defect. A formation energy has the Fermi level there, and exchanges atoms with H₂ molecules. Atoms keep their numbers in the clean stack. The near atoms' places count from the defect's centre, with z across the layers. Each is at its periodic image nearest that, so a bond may cross the cell's edge. An IAO charge is an atom's charge in our DFT code's intrinsic atomic orbitals. A distortion includes any shift of whole layers against each other, which so small a cell can exaggerate.", "band_edges_eV": {"HSE06": {"In₀.₅Ga₀.₅As": {"valence": 0.0, "conduction": 0.52}, "amorphous Al₂O₃": {"valence": -4.1, "conduction": 1.34}}, "HISS": {"In₀.₅Ga₀.₅As": {"valence": 0.0, "conduction": 0.84}, "amorphous Al₂O₃": {"valence": -4.69, "conduction": 1.82}}, "TASK": {"In₀.₅Ga₀.₅As": {"valence": 0.0, "conduction": 0.83}, "amorphous Al₂O₃": {"valence": -3.77, "conduction": 2.35}}, "r²SCAN": {"In₀.₅Ga₀.₅As": {"valence": 0.0, "conduction": 0.19}, "amorphous Al₂O₃": {"valence": -3.48, "conduction": 0.9}}, "G₀W₀ from HSE06, in the bulk crystal, on HSE06's scale, with no like correction to the defect's levels": {"known_error": "G₀W₀'s edges aren't shown to be better than the hybrids'.", "In₀.₅Ga₀.₅As": {"valence": -0.53, "conduction": 0.14}}}, "lowest held charges as the Fermi level rises through the gap of In₀.₅Ga₀.₅As": {"HSE06": ["+1", "−1"], "HISS": ["+1", "−1"], "TASK": ["+1", "−1"], "r²SCAN": ["+1", "−1"]}, "charge_transition_levels": [{"charges": "+1/0", "eV": {"HSE06": 1.23, "HISS": 1.42, "TASK": 1.06, "r²SCAN": 0.92}, "against In₀.₅Ga₀.₅As": {"over the conduction edge": ["HSE06", "HISS", "TASK", "r²SCAN"]}, "in_HSE06": {"both_charges_can_be_the_lowest": false, "mass_weighted_distortion_angstrom_root_u": 10.1, "note": "The two charges differ in their bonds, so the distortion and any relaxation energy include that rebonding, which may have a barrier.", "from the edges of In₀.₅Ga₀.₅As, eV": {"over_valence": 1.23, "under_conduction": -0.71}, "from the edges of amorphous Al₂O₃, eV": {"over_valence": 5.33, "under_conduction": 0.11}, "eV in a cell of twice the area": 1.27}}, {"charges": "+1/−1", "eV": {"HSE06": 0.41, "HISS": 0.55, "TASK": 0.28, "r²SCAN": 0.14}, "against In₀.₅Ga₀.₅As": {"in the gap": ["HSE06", "HISS", "TASK", "r²SCAN"]}, "in_HSE06": {"both_charges_can_be_the_lowest": true, "mass_weighted_distortion_angstrom_root_u": 13.3, "note": "The two charges differ in their bonds, so the distortion and any relaxation energy include that rebonding, which may have a barrier.", "from the edges of In₀.₅Ga₀.₅As, eV": {"over_valence": 0.41, "under_conduction": 0.11}, "from the edges of amorphous Al₂O₃, eV": {"over_valence": 4.51, "under_conduction": 0.93}, "eV in a cell of twice the area": 0.46}}, {"charges": "0/−1", "eV": {"HSE06": -0.41, "HISS": -0.32, "TASK": -0.49, "r²SCAN": -0.64}, "against In₀.₅Ga₀.₅As": {"under the valence edge": ["HSE06", "HISS", "TASK", "r²SCAN"]}, "in_HSE06": {"both_charges_can_be_the_lowest": false, "mass_weighted_distortion_angstrom_root_u": 16.0, "note": "The two charges differ in their bonds, so the distortion and any relaxation energy include that rebonding, which may have a barrier.", "from the edges of In₀.₅Ga₀.₅As, eV": {"over_valence": -0.41, "under_conduction": 0.93}, "from the edges of amorphous Al₂O₃, eV": {"over_valence": 3.69, "under_conduction": 1.75}, "at the fixed atoms of charge 0": {"vertical_level_eV": 0.86, "relaxation_energy_eV": 1.28}, "eV in a cell of twice the area": -0.35}}], "U = E(q+1) + E(q−1) − 2E(q), in eV, by q": {"0": {"HSE06": -1.64, "HISS": -1.74, "TASK": -1.55, "r²SCAN": -1.56}}, "agreement_of_the_functionals": {"formation_energies_of_one_sign": "3 of 3"}, "run_times": ["r²SCAN relaxation in our DFT code (262 atoms): 150 s on 16 vCPUs (AMD EPYC).", "search of the defect's forms with the learned potential PET-MAD, 2 runs (263 atoms): 561 to 586 s each on 16 vCPUs (AMD EPYC).", "r²SCAN single point with a search for lower states in our DFT code (262 atoms): 126 s on 32 vCPUs (AMD EPYC).", "r²SCAN rough single points on the proposed forms in our DFT code, 4 runs (263 atoms): 142 to 556 s each on 16 vCPUs (AMD EPYC 9755, Intel Xeon 6975P-C, Intel Xeon Platinum 8488C).", "r²SCAN relaxation in our DFT code, 28 runs (262 to 263 atoms): 15 to 32 s each on one H100.", "relaxations with a learned potential, and not DFT, 5 runs (263 atoms): 8 to 18 s each on one shared H100.", "r²SCAN single point with a search for lower states in our DFT code, 3 runs (263 atoms): 16 to 20 s each on one H100.", "HSE06 relaxation in our DFT code, 2 runs (262 to 524 atoms): 30 to 64 s each on one H200.", "HSE06 single point with a search for lower states in our DFT code (262 atoms): 59 s on one H200.", "HSE06 relaxation in our DFT code, 7 runs (263 to 525 atoms): 26 to 144 s each on one H100.", "HSE06 single point with a search for lower states in our DFT code, 4 runs (263 atoms): 56 to 63 s each on one H100.", "HISS single point with a search for lower states in our DFT code, 4 runs (262 to 263 atoms): 70 to 85 s each on one H100.", "TASK single point with a search for lower states in our DFT code, 3 runs (263 atoms): 15 to 20 s each on one H100.", "TASK single point with a search for lower states in our DFT code (262 atoms): 118 s on 32 vCPUs (AMD EPYC)."]}